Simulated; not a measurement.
{"formula": "Mg5Zn4Ga", "space_group": "P4/mmm", "property": "Bader charges", "method": {"name": "r²SCAN, with Bader's analysis of the density", "program": "our DFT code", "known_error": "In our tests on over 100 crystals, our DFT code's and VASP's mean charges of an element differed by 0.01 e in the median, and by about 0.3 e at most, in perchlorates, where our DFT code's match a calculation with all the electrons."}, "notes": ["A Bader charge is not an oxidation state: in a salt it's usually smaller, and in an alloy it also counts how the atoms share the space.", "Our own script averages the atoms' charges, and gives any maximum of the density on a bond between two like atoms of a non-metal or metalloid to those atoms.", "Electrons between the atoms, as in an electride, count as an atom's unless the density has a maximum there."], "structure": {"cell": {"a": 3.25, "c": 16.689}, "sites": [["Mg", "1a", 0, 0, 0], ["Mg", "2g", 0, 0, 0.198], ["Mg", "2g", 0, 0, 0.3953], ["Zn", "2h", 0.5, 0.5, 0.0995], ["Zn", "2h", 0.5, 0.5, 0.2957], ["Ga", "1d", 0.5, 0.5, 0.5]], "relaxed_in": "r²SCAN", "starting_structure": "a calculated one from the Alexandria database"}, "values": {"mean_charges_e": {"Mg": 1.54, "Zn": -1.54, "Ga": -1.55}, "mean_basin_volumes_Å3": {"Mg": 6.4, "Zn": 28.4, "Ga": 30.4}}, "ground_state": {"method": "r²SCAN", "program": "our DFT code", "energy_above_hull_meV_per_atom": 71, "magnetic_order": "none"}, "run_times": {"this_property": ["Our DFT code, r²SCAN single point with Bader charges (10 atoms, 484 k-points): 20 s on 4 vCPUs (AMD EPYC)."]}}